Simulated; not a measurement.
{"formula": "Ca3Ni4Ge4", "space_group": "Immm", "property": "Bader charges", "method": {"name": "r²SCAN, with Bader's analysis of the density", "program": "our DFT code", "known_error": "In our tests on over 100 crystals, our DFT code's and VASP's mean charges of an element differed by 0.01 e in the median, and by about 0.3 e at most, in perchlorates, where our DFT code's match a calculation with all the electrons."}, "notes": ["Sites are numbered by element in the order of the structure's list, and are given only where an element's atoms differ by 0.05 e or more.", "A Bader charge is not an oxidation state: in a salt it's usually smaller, and in an alloy it also counts how the atoms share the space.", "Our own script averages the atoms' charges, and gives any maximum of the density on a bond between two like atoms of a non-metal or metalloid to those atoms.", "Electrons between the atoms, as in an electride, count as an atom's unless the density has a maximum there."], "structure": {"cell": {"a": 4.065, "b": 4.155, "c": 23.51}, "sites": [["Ca", "2a", 0, 0, 0], ["Ca", "4j", 0.5, 0, 0.1482], ["Ni", "4i", 0, 0, 0.2484], ["Ni", "4j", 0.5, 0, 0.3996], ["Ge", "4i", 0, 0, 0.4473], ["Ge", "4j", 0.5, 0, 0.3002]], "relaxed_in": "r²SCAN", "starting_structure": "a guess, made by putting other elements into a known structure and scaling its cell"}, "values": {"mean_charges_e": {"Ca": 1.41, "Ni": -0.46, "Ge": -0.59}, "charges_of_unlike_sites_e": {"Ni1": -0.31, "Ni2": -0.62, "Ge1": -0.78, "Ge2": -0.4}, "mean_basin_volumes_Å3": {"Ca": 13.5, "Ni": 17.3, "Ge": 22.2}}, "ground_state": {"method": "r²SCAN", "program": "our DFT code", "energy_above_hull_meV_per_atom": 27, "magnetic_order": "none"}, "notes_on_the_results": {"notes": ["The remaining notes are on the crystal's structure and ground state.", "The crystal lies 27 meV per atom above another structure of this formula, one from Alexandria in space group I-43m."]}, "run_times": {"this_property": ["Our DFT code, r²SCAN single point with Bader charges (11 atoms, 480 k-points): 81 s on 4 vCPUs (Intel Xeon)."]}}